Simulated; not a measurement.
{"formula": "BaPt2As2", "space_group": "P2_1/m", "property": "orbital make-up of the electronic states", "method": {"name": "r²SCAN, with Löwdin's projections of the states", "program": "our DFT code", "known_error": "In our tests on 61 crystals, our DFT code and VASP agreed within 0.05 eV on a centre and 1 point on a share nine times in ten, but another choice of orbitals often changes a share by 10 to 60% of itself, and typically moves a centre by 0.1 eV, or by 0.3 for an early metal's d and 0.7 for a metal's p."}, "notes": ["Our DFT code projects the states on free atoms' orbitals, made orthogonal by Löwdin's method, and our own script averages over energy, so counts and shares are approximate.", "A shell's centre is the mean energy of the middle 80% of its filled states, over all its element's atoms, and its marks are the means around their 10% and 90% points. Its count includes its share of the bonds, so a formally empty shell has one too.", "Energies are from the Fermi level, and states are counted down to −12 eV, or −17 for Ba 5p, As 4s and As 4p. A shell may have gaps between its marks, so its centre is a mean and needn't be a level. Weight in a distant band can pull a mark far out, and the centre too.", "Densities of states are of both spins, and are converged to about 5%, except beside narrow peaks and in dips. Those at the Fermi level are averaged over about 0.1 eV, so beside a steep edge they take in its tail.", "The rest of the states lies in shells that aren't named, such as most elements' outer s, or in no orbital, as between the atoms. Most metals' empty p shells aren't projected on, so their neighbours' counts and shares take in part of that weight.", "The empty d shell of Ba is projected on for the shares, and not for the counts.", "The d shell of Ba is wide enough to take in part of the neighbours' states, so its weight at the Fermi level can be too high.", "These states are calculated without spin–orbit coupling, which would split Ba 5p and Pt 5d."], "caution": "The crystal's structure or ground state is in some doubt; see the notes after the results.", "values": {"filled_shells": {"Ba 5p": {"electrons_per_atom": 6.0, "centre_eV": -13.17, "lower_mark_eV": -13.7, "upper_mark_eV": -11.3}, "Pt 5d": {"electrons_per_atom": 9.0, "centre_eV": -3.48, "lower_mark_eV": -5.5, "upper_mark_eV": -1.5}, "As 4s": {"electrons_per_atom": 1.8, "centre_eV": -11.4, "lower_mark_eV": -13.4, "upper_mark_eV": -4.8}, "As 4p": {"electrons_per_atom": 3.7, "centre_eV": -3.93, "lower_mark_eV": -6.6, "upper_mark_eV": -0.7}}, "states_at_the_fermi_level_per_eV_per_atom": 0.56, "mean_states_per_eV_per_atom_in_ranges_from_the_fermi_level": {"−1.5 to 0 eV": 0.53, "−0.3 to 0 eV": 0.55, "0 to 0.3 eV": 0.53, "0 to 1.5 eV": 0.36}, "shares_at_the_fermi_level_percent": {"As 4p": 39, "Pt 5d": 34, "Ba 5d": 15, "As 4s": 4, "the rest": 8}, "states_at_the_fermi_level_per_eV_per_atom_of_its_element": {"Ba 5d": 0.42, "Pt 5d": 0.48, "As 4s": 0.059, "As 4p": 0.55}}, "structure": {"cell": {"a": 4.633, "b": 4.554, "c": 10.035, "beta": 90.28}, "sites": [["Ba", "2e", 0.2455, 0.25, 0.2481], ["Pt", "2e", 0.2502, 0.25, 0.8901], ["Pt", "2e", 0.6973, 0.25, 0.4948], ["As", "2e", 0.2234, 0.25, 0.6219], ["As", "2e", 0.7505, 0.25, -0.0012]], "relaxed_in": "r²SCAN", "starting_structure": "a calculated one from the Alexandria database"}, "ground_state": {"method": "r²SCAN", "program": "our DFT code", "energy_above_hull_meV_per_atom": 63, "magnetic_order": "none"}, "notes_on_the_results": {"notes": ["Within 1.5 eV of the Fermi level the density of states, per eV and atom and averaged over about 0.1 eV, is highest (0.62) at −1.35 eV. Within 1.5 eV of the Fermi level it is lowest (0.23) at +0.75 eV.", "The remaining notes are on the crystal's structure and ground state.", "Another structure of this formula, one built by analogy with a form of BaPd₂As₂, in space group I4/mmm, lies 8 meV per atom below the crystal."]}, "run_times": {"this_property": ["Our DFT code, r²SCAN single point with density of states, 2 runs (10 atoms, 256 k-points, 1,470-point k-mesh for the density of states): 46 to 50 s each on 16 vCPUs (AMD EPYC).", "Of these, the runs added for the analysis of the shells (methods run: r²SCAN) used 13 vCPU-minutes.", "Of these, the runs added for the analysis of the Fermi level (methods run: r²SCAN) used 12 vCPU-minutes.", "A calculation may also rest on runs that weren't added for it."]}}